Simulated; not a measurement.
{"formula": "Sr2Pd3AgZn4", "space_group": "P-4m2", "property": "relaxed structure and formation energy", "method": {"name": "r²SCAN", "program": "dft", "known_error": "On alloys and other crystals with few anions or none in our tests, it missed measured formation enthalpies by 0.05 eV per atom and volumes by 1.5% on average. Its competing phases and elements may have used any of our builds. Put on one zero, their energies agreed within 0.13 meV per atom in nine of ten, but about one magnetic run in fifty ended in another state."}, "notes": ["A learned potential took the relaxation's first steps, and DFT finished it. No distortion of lower symmetry was looked for, except any that an order of spins or orbitals brings, so the crystal may be unstable against one.", "The hull is built from a list of measured and predicted phases of these elements, in the same method. Most of those were relaxed by a learned potential and then loosely by DFT, which in a few left the potential's cell as it was.", "In our tests the cohesive energies of 22 transition metals missed by 0.4 eV per atom on average, and a compound carries its elements' errors in proportion.", "The states at the Fermi level are averaged over about 0.1 eV.", "A label such as Pd1 counts that element's sites, in the structure's order.", "Our list of phases has no other structure of this formula, so none was compared."], "values": {"formation_energy_eV_per_atom": -0.496, "energy_above_hull_meV_per_atom": 36, "cohesive_energy_eV_per_atom": 2.96, "band_gap_eV": 0.0, "states_at_fermi_level_per_eV_per_atom": 0.38, "unenhanced_sommerfeld_coefficient_mJ_per_K2_per_mol_of_atoms": 0.89, "density_g_per_cm3": 7.13, "volume_Å3_per_atom": 20.12, "magnetic_order": "none", "dimensions_of_bonding": 3, "is_polar": false, "nearest_neighbours_Å": {"Pd–Zn": 2.53, "Ag–Zn": 2.59, "Sr–Zn": 3.37}, "neighbours": {"Sr": "8 Zn (4 at 3.37 and 4 at 3.38 Å), 6 Pd (4 at 3.39 and 2 at 3.40 Å) and 2 Ag at 3.40 Å", "Pd1": "4 Zn at 2.59 Å, 4 Ag at 3.13 Å and 4 Sr at 3.40 Å [distorted cuboctahedron]", "Pd2": "5 Zn (1 at 2.53 and 4 at 2.55 Å) and 4 Sr at 3.39 Å", "Ag": "4 Zn at 2.59 Å, 4 Pd at 3.13 Å and 4 Sr at 3.40 Å [distorted cuboctahedron]", "Zn1 and Zn2": "4 Pd at 2.55 Å, 4 Zn at 3.13 Å and 4 Sr at 3.38 Å", "Zn3": "3 Pd (1 at 2.53 and 2 at 2.59 Å), 2 Ag at 2.59 Å and 4 Sr at 3.37 Å"}, "lowest_mixture_of_other_formulas": [{"formula": "SrPd2Zn3", "space_group": "P6/mmm", "share_of_atoms": 0.7, "formation_energy_eV_per_atom": -0.561, "structure_is_by_analogy": true}, {"formula": "SrAg2", "space_group": "Imma", "share_of_atoms": 0.15, "formation_energy_eV_per_atom": -0.287, "structure_is_from": "the Materials Project"}, {"formula": "SrPd3Zn2", "space_group": "P6/mmm", "share_of_atoms": 0.1, "formation_energy_eV_per_atom": -0.676, "structure_is_from": "Alexandria"}, {"formula": "SrPdZn", "space_group": "P6_3/mmc", "share_of_atoms": 0.05, "formation_energy_eV_per_atom": -0.573, "structure_is_from": "Alexandria"}], "energy_above_that_mixture_meV_per_atom": 36}, "structure": {"cell": {"a": 4.428, "c": 10.264}, "sites": [["Sr", "2g", 0, 0.5, 0.2518], ["Pd", "1a", 0, 0, 0], ["Pd", "2g", 0, 0.5, 0.6225], ["Ag", "1b", 0.5, 0.5, 0], ["Zn", "1c", 0.5, 0.5, 0.5], ["Zn", "1d", 0, 0, 0.5], ["Zn", "2g", 0, 0.5, 0.8685]], "relaxed_in": "r²SCAN", "before_relaxation": {"source": "a calculated one from the Alexandria database", "space_group": "P-4m2", "cell": {"a": 4.511, "c": 10.237}, "sites": [["Sr", "2g", 0, 0.5, 0.2512], ["Pd", "1a", 0, 0, 0], ["Pd", "2g", 0, 0.5, 0.6215], ["Ag", "1b", 0.5, 0.5, 0], ["Zn", "1c", 0.5, 0.5, 0.5], ["Zn", "1d", 0, 0, 0.5], ["Zn", "2g", 0, 0.5, 0.8695]]}}, "notes_on_the_results": {"notes": ["The formation energy is relative to fcc Sr (ferromagnetic in r²SCAN, unlike the real metal; the moments lower that metal by about 8 meV per Sr atom), fcc Pd (ferromagnetic in r²SCAN, unlike the real metal; the moments lower that metal by about 10 meV per Pd atom), fcc Ag and hcp Zn.", "No lower state came from starting with parallel spins."]}, "run_times": {"relaxation_and_ground_state": ["The learned potential PET-MAD, first guess at the structure, which DFT may not use (10 atoms): 12 s on 4 vCPUs (AMD EPYC).", "r²SCAN single point, 5 runs (10 atoms): from 12 s (75 k-points, spin-polarised) to 26 s (192 k-points, spin-polarised, light settings) on 4 vCPUs (AMD EPYC), summing to 95 s.", "r²SCAN relaxation (10 atoms, 196 k-points, 6 steps): 14 s on 16 vCPUs (AMD EPYC).", "r²SCAN single point with band energies (10 atoms, 256 k-points, bands at 115 k-points): 18 s on 16 vCPUs (AMD EPYC).", "Together these used 16 vCPU-minutes."]}}